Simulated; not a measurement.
{"formula": "Cr2SiB2", "space_group": "Cmmm", "property": "electric field gradients and quadrupole couplings", "method": {"name": "r²SCAN", "program": "dft", "known_error": "In our tests on 74 crystals, 83 quadrupole couplings of various elements lay typically 10% from the measured ones, and within 25% four times in five, though small ones can be far off."}, "notes": ["The gradients are for atoms at rest. Vzz is the tensor's principal value of largest size. A coupling is the size of eQVzz/h, for the isotope's tabulated quadrupole moment Q (Stone, IAEA, INDC(NDS)-0833, 2021).", "The remaining notes are on the crystal's structure and ground state.", "r²SCAN puts the magnetic metals Cr, Fe and Co too low in energy beside many of their compounds, so one that has been made can seem unstable, most of all where that element is among its competing phases."], "caution": "Some of these results are doubtful; see the notes after them.", "values": {"sites": {"Cr": {"Vzz_1e21_V_per_m2": -1.25, "asymmetry": 0.03, "isotope": "53Cr", "quadrupole_coupling_size_MHz": 4.53, "highest_NQR_line_MHz": 2.26}, "Si": {"Vzz_1e21_V_per_m2": -0.91, "asymmetry": 0.03}, "B": {"Vzz_1e21_V_per_m2": 0.53, "asymmetry": 0.11, "Vzz_axis": "along b", "isotope": "11B", "quadrupole_coupling_size_MHz": 0.516, "highest_NQR_line_MHz": 0.258}}}, "structure": {"cell": {"a": 2.899, "b": 10.392, "c": 2.903}, "sites": [["Cr", "4i", 0, 0.1389, 0], ["Si", "2c", 0.5, 0, 0.5], ["B", "4j", 0, 0.2957, 0.5]], "relaxed_in": "r²SCAN", "starting_structure": "a calculated one, made by putting other elements into a structure from the Materials Project or the Crystallography Open Database and relaxing it with the learned potential PET-OMat"}, "ground_state": {"method": "r²SCAN", "program": "dft", "energy_above_hull_meV_per_atom": 30, "magnetic_order": "none"}, "notes_on_the_results": {"notes": ["By Löwdin's projections, B's p orbital along the axis of Vzz holds 0.85 electrons, and the two across it 0.91 each on average. These counts move charge from anions to cations, so they compare only between sites with like neighbours, and to about 0.03 electron. In our tests an imbalance of under 0.2 electron followed the gradient poorly.", "At Cr and Si, a coarser mesh of k-points may change the gradient by up to a quarter, or by 0.04 × 10²¹ V/m² where it is small."]}, "run_times": {"this_property": ["r²SCAN single point with electric field gradients (5 atoms, 9,072 k-points): 10 s on 16 vCPUs (AMD EPYC).", "r²SCAN single point with electric field gradients (5 atoms, 3,960 k-points): 22 s on 4 vCPUs (AMD EPYC).", "r²SCAN single point (5 atoms, 1,944 k-points): 11 s on 4 vCPUs (AMD EPYC).", "Together these used 4.9 vCPU-minutes."]}}